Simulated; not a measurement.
{"formula": "Sc5ZrIn6", "space_group": "Immm", "property": "surface energy and work function", "of": {"face": "(0 0 1)", "termination": "Sc2In2, with ScZrIn2 at 2.25 Å beneath it as cut"}, "method": {"name": "r²SCAN on a slab", "program": "dft", "known_error": "In our r²SCAN tests on four faces of Fe and Ni, work functions were 0.25 to 1.0 eV too low, and Fe's mean surface energy matched measurement; other magnets' are untested."}, "notes": ["The slab was started in the crystal's magnetic order, and no other was tried at the face.", "The surface stress is rough: in our test on one face of a metal, it went from 0.8 to 1.9 N/m with the mesh and the thickness.", "The moments are sizes, for each element's outermost atoms, however deep those lie. Each is within a sphere whose radius is about 0.4 of its atom's shortest bond, so a change in that bond at the face changes the value by that alone.", "The cut breaks 20.2 Sc–In (3.14 to 3.15 Å), 10.1 In–In (3.18 Å) and 10.1 Sc–Sc (3.18 Å) bonds per nm², for the two new faces together.", "The slab is bare and stoichiometric. A learned potential (PET-OMat) chose its cut and starting positions, from which r²SCAN relaxed it. A reconstruction may have been missed, and no other thickness was tried.", "The remaining notes are on the crystal's structure and ground state.", "r²SCAN can give a metal moments that are too large, or that the real one lacks, and can choose the wrong order."], "caution": "The crystal's structure or ground state is in some doubt; see the notes after the results.", "structure": {"cell": {"a": 4.497, "b": 8.79, "c": 13.487}, "sites": [["Sc", "2a", 0, 0, 0], ["Sc", "4i", 0, 0, 0.3346], ["Sc", "4j", 0.5, 0, 0.1677], ["Zr", "2d", 0.5, 0, 0.5], ["In", "4h", 0, 0.2521, 0.5], ["In", "8l", 0, 0.249, 0.1668]], "relaxed_in": "r²SCAN", "starting_structure": "a calculated one from the Alexandria database", "slab": {"atoms": 24, "thickness_A": 13.5, "surface_cell": {"a": 4.5, "b": 8.79, "gamma": 90.0}}}, "values": {"surface_energy_J_per_m2": 1.05, "work_function_eV": 3.82, "tensile_surface_stress_averaged_over_directions_N_per_m": 2.1, "outer_atoms_move_out_from_slab_middle_A": {"Sc": 0.04, "In": 0.03}, "moment_within_spheres_of_topmost_atoms_μB": {"Sc": 0.16, "Zr": 0.63}, "their_moment_within_spheres_in_the_crystal_μB": {"Sc": 0.42, "Zr": 0.66}}, "ground_state": {"method": "r²SCAN", "program": "dft", "energy_above_hull_meV_per_atom": 6, "magnetic_order": "antiferromagnetic", "kind_of_order_is_decided_in_this_method": false}, "notes_on_the_results": {"notes": ["The remaining notes are on the crystal's structure and ground state.", "The magnetic order is undecided, since the lowest states are too close to rank with confidence."]}, "run_times": {"this_property": ["The learned potential PET-OMat, first guess at the structure, which DFT may not use (24 atoms): 9 s on 4 vCPUs (AMD EPYC).", "The learned potential PET-OMat, screening and relaxations of candidate slabs, 3 runs (at most 96 atoms): from 41 s (1 face) to 4.0 min (15 faces) on 16 vCPUs (AMD EPYC), summing to 5.4 min.", "r²SCAN relaxation in a fixed cell, 3 runs (spin-polarised, cell with vacuum): from 2.0 min (24 atoms, 45 k-points, 4 steps) to 3.8 min (72 atoms, 15 k-points, 5 steps) on 16 vCPUs, summing to 9.1 min.", "r²SCAN single point, 6 runs (spin-polarised): from 70 s (24 atoms, 91 k-points, cell with vacuum) to 12 min (96 atoms, 20 k-points, cell with vacuum) on 16 vCPUs, summing to 30 min.", "Together these used 12 vCPU-hours.", "These runs were for 3 cuts of its faces together."]}}